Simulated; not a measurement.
{"formula": "CeNbO4", "space_group": "C2/c", "property": "dielectric response", "method": {"name": "r²SCAN+U (U = 1 eV on Ce) finite displacements for the vibrations and the Born charges, by forces and Berry phases, and HSE06 perturbation theory for the electronic permittivity, at 0 K, in its magnetic order", "program": "dft", "known_error": "In our tests of this method on magnetic insulators in which HSE06 gave a value, most of them with a U, the electronic permittivity was typically 5% from the measured one (12 crystals, whose mean errors reached 10%), and the static one typically 7% (15, many measured at room temperature, whose mean errors reached 21%)."}, "notes": ["Perturbation theory here doesn't take r²SCAN with spin, so the electronic permittivity is HSE06's, on the same structure.", "The indices and the reflectance, at normal incidence, hold well below the gap and above the vibrations, and the polarisability is by Clausius and Mossotti's relation. A single permittivity is a mean over directions, and the single index and the reflectance follow from the mean electronic permittivity. The principal indices are listed lowest first, and the birefringence is their spread.", "Tensors have x along a and y in the plane of a and b, and a Born tensor is that of the atom at its site's listed position, with a row for each direction of the field. An element's sites are numbered in the structure's order.", "The listed frequencies are harmonic, at Γ and transverse, with each degenerate set given once. Stability away from Γ wasn't calculated.", "The remaining notes are on the crystal's structure and ground state.", "In our tests on UO₂, CeO₂ and CeF₃, the gap in r²SCAN+U was about 1 to 3 eV too narrow (against the measured gaps in Chen and Kaltsoyannis, J. Phys. Chem. C 126, 11426, 2022; Lukens et al., Chemical Science, 2023; and Itoh et al., Journal of Luminescence, 2009).", "r²SCAN+U can choose the wrong magnetic order, or give one to a crystal that really has none."], "caution": "Some of these results are doubtful; see the notes after them.", "structure": {"cell": {"a": 7.322, "b": 11.452, "c": 5.206, "beta": 131.24}, "sites": [["Ce", "4e", 0, 0.1292, 0.25], ["Nb", "4e", 0, 0.6055, 0.25], ["O", "8f", 0.1519, 0.2946, 0.6617], ["O", "8f", 0.2388, 0.4666, 0.1856]], "relaxed_in": "r²SCAN+U (U = 1 eV on Ce)", "starting_structure": "a measured one from the Crystallography Open Database"}, "values": {"static_permittivity": 27.7, "electronic_permittivity": 4.33, "ionic_permittivity": 23.4, "refractive_index": 2.08, "principal_refractive_indices": [2.032, 2.062, 2.143], "birefringence": 0.111, "reflectance_below_the_gap": 0.123, "electronic_polarisability_Å3_per_formula_unit": 10.3, "static_permittivity_tensor": [[36.4, 0, -15.7], [0, 14.3, 0], [-15.7, 0, 32.4]], "electronic_permittivity_tensor": [[4.45, 0, -0.17], [0, 4.13, 0], [-0.17, 0, 4.4]], "born_charges_e": [{"site": "Ce", "mean": 4.76, "tensor": [[4.97, 0, -0.16], [0, 4.32, 0], [0.44, 0, 5.0]]}, {"site": "Nb", "mean": 5.45, "tensor": [[5.67, 0, -0.57], [0, 5.03, 0], [-1.03, 0, 5.65]]}, {"site": "O1", "mean": -2.52, "tensor": [[-3.57, 1.07, 0.41], [0.96, -2.51, -0.61], [0.46, -0.55, -1.47]]}, {"site": "O2", "mean": -2.59, "tensor": [[-1.75, -0.03, -0.05], [-0.14, -2.16, -0.68], [-0.16, -0.7, -3.85]]}], "infrared_active_frequencies_cm-1": [100, 150, 158, 167, 192, 219, 257, 305, 341, 416, 498, 576, 618, 640, 785], "permittivity_that_each_adds": [12.4, 0.82, 2.08, 0.88, 1.4, 1.5, 0.04, 0.62, 0.66, 0.42, 0.03, 1.12, 0.54, 0.81, 0.03], "other_optical_frequencies_cm-1": [105, 108, 115, 167, 173, 201, 223, 280, 316, 322, 338, 391, 396, 420, 620, 659, 662, 798], "highest_polar_longitudinal_frequency_cm-1": 843}, "measured": ["Measured: electronic permittivity 4.38 (polycrystal, oscillator fit to infrared reflectivity).", "Measured: highest zone-centre phonon 801.3 cm⁻¹ (polycrystal, Raman).", "Measured: static permittivity 19.15 (polycrystal, microwave measurement at 8.4 GHz)."], "ground_state": {"method": "r²SCAN+U", "program": "dft", "energy_above_hull_meV_per_atom": 0, "magnetic_order": "ferromagnetic", "kind_of_order_is_decided_in_this_method": false}, "notes_on_the_results": {"notes": ["Of the 23.4 that the ions add to the mean permittivity, 12.4 comes from the vibration at 100 cm⁻¹ (kinetic energy 80% O and 11% Ce) and 2.08 from that at 158 cm⁻¹ (41% Ce, 34% O and 25% Nb). The polar vibrations' mean frequency, weighted by what each adds and taken over inverse squares, is 126 cm⁻¹.", "The lowest optical vibration's kinetic energy is 80% O and 11% Ce, and the highest one's 96% O.", "Where the gap without exact exchange is narrow or closed, as it is here, HSE06's electronic permittivity can be far off.", "The structure's symmetry forbids piezoelectricity.", "For comparison, the crystal was relaxed again and calculated wholly in PBEsol, with a U of 4 eV on Ce. Its volume there is 1.9% smaller. Its gap on the k-mesh is then 2.01 eV. That gives a mean electronic permittivity of 5.01 and a static one of 24.4, with the lowest vibration at 110 cm⁻¹. That relaxation, and any run in PBEsol with phonons or Berry phases, count in this record's times, but not in its values.", "The remaining notes are on the crystal's structure and ground state.", "The magnetic order is undecided, since the lowest states are too close to rank with confidence.", "The gap depends on the order: in r²SCAN+U and on the same k-points, another state, with opposed spins and no net moment, has a gap that is 0.08 eV wider."]}, "run_times": {"this_property": ["r²SCAN+U finite-difference Γ-point phonons with their ground state, 2 runs (12 atoms, spin-polarised): 21 min (144 k-points) and 86 min (540 k-points) on 16 vCPUs (Intel Xeon).", "r²SCAN+U single point with Berry-phase polarisation, 19 runs (12 atoms, 7×7×7 k-mesh, spin-polarised): 76 s to 8.4 min each on 16 vCPUs (Intel Xeon), summing to 94 min.", "HSE06 single point (12 atoms, 48 k-points, spin-polarised): 3.1 min on 16 vCPUs (Intel Xeon).", "HSE06 DFPT permittivity and Born charges with their ground state (12 atoms, 48 k-points, spin-polarised): 14 min on 32 vCPUs (Intel Xeon).", "PBEsol+U single point, 5 runs (12 atoms, spin-polarised): from 13 s (32 k-points, light settings) to 71 s (224 k-points) on 4 vCPUs (AMD EPYC), summing to 2.5 min.", "PBEsol+U search for the lowest filling of the orbitals, 2 runs (12 atoms, 16 k-points, spin-polarised, light settings): 10 to 21 s each on 4 vCPUs (AMD EPYC).", "PBEsol+U relaxation (12 atoms, 60 k-points, spin-polarised, 9 steps): 46 s on 16 vCPUs (AMD EPYC).", "PBEsol+U single point with band energies (12 atoms, 224 k-points, bands at 110 k-points, spin-polarised): 22 s on 16 vCPUs (AMD EPYC).", "PBEsol+U single point with band energies (12 atoms, 224 k-points, bands at 10 k-points, spin-polarised): 59 s on 4 vCPUs (AMD EPYC).", "PBEsol+U DFPT Γ-point phonons, permittivity and Born charges with their ground state (12 atoms, 90 k-points, 144-point k-mesh for the field's response in a reduced basis, 400-point k-mesh for the sum of the electric susceptibility, spin-polarised): 6.1 min on 16 vCPUs (Intel Xeon).", "Together these used 64 vCPU-hours."]}}